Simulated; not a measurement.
{"formula": "Sc2GaGe", "space_group": "Amm2", "property": "surface energy and work function", "of": {"face": "(1 0 0)", "terminations": ["ScGe, with ScGa at 1.90 Å beneath it as cut", "ScGa, with ScGe at 1.90 Å beneath it as cut"]}, "method": {"name": "r²SCAN on a slab", "program": "dft", "known_error": "In our r²SCAN tests, work functions were 0.2 eV too low on average and up to 0.7 (37 faces of 16 crystals), and five elements' mean surface energies within 21% of measurement; compounds' are untested."}, "notes": ["The surface stress is rough: in our test on one face of a metal, it went from 0.8 to 1.9 N/m with the mesh and the thickness.", "The cut breaks 14.7 Sc–Sc (3.37 to 3.59 Å), 9.8 Sc–Ga (2.83 Å), 9.8 Sc–Ge (2.83 Å) and 4.9 Ga–Ge (2.55 Å) bonds per nm², for the two new faces together.", "The slab's two sides differ, so its energy and stress are their means, and any pair of numbers is in the order of the terminations.", "The slab is bare and stoichiometric. A learned potential (PET-OMat) chose its cut and starting positions, from which r²SCAN relaxed it, with its middle held. A reconstruction may have been missed, and no other thickness was tried."], "structure": {"cell": {"a": 3.801, "b": 4.049, "c": 10.104}, "sites": [["Sc", "2a", 0, 0, 0], ["Sc", "2b", 0.5, 0, 0.2755], ["Ga", "2a", 0, 0, 0.7224], ["Ge", "2b", 0.5, 0, 0.5542]], "relaxed_in": "r²SCAN", "starting_structure": "a calculated one, made by putting other elements into a structure from the Materials Project or the Crystallography Open Database and relaxing it with the learned potential PET-OMat", "slab": {"atoms": 16, "thickness_A": 15.2, "surface_cell": {"a": 4.05, "b": 5.44, "gamma": 68.2}}}, "values": {"mean_surface_energy_J_per_m2": 1.48, "work_function_eV": [3.84, 4.03], "mean_tensile_surface_stress_averaged_over_directions_N_per_m": 2.4, "outer_atoms_move_out_from_slab_middle_A": [{"Sc": 0.02, "Ge": 0.13}, {"Sc": -0.02, "Ga": 0.19}]}, "ground_state": {"method": "r²SCAN", "program": "dft", "energy_above_hull_meV_per_atom": 1, "magnetic_order": "none"}, "run_times": {"this_property": ["The learned potential PET-OMat, first guess at the structure, which DFT may not use (4 atoms): 7 s on 4 vCPUs (Intel Xeon).", "The learned potential PET-OMat, screening and relaxations of candidate slabs, 3 runs (at most 112 atoms): from 31 s (1 face) to 97 s (13 faces) on 16 vCPUs (AMD EPYC), summing to 3.0 min.", "r²SCAN relaxation in a fixed cell (12 atoms, 90 k-points, cell with vacuum, 4 steps): 25 s on 4 vCPUs (Intel Xeon 6975P-C).", "r²SCAN relaxation in a fixed cell (24 atoms, 49 k-points, cell with vacuum, 5 steps): 89 s on 16 vCPUs (AMD EPYC).", "r²SCAN single point, 3 runs: from 29 s (4 atoms, 2,730 k-points) to 2.4 min (4 atoms, 2,500 k-points) on 4 vCPUs, summing to 3.7 min.", "r²SCAN single point (24 atoms, 100 k-points, cell with vacuum): 1.7 min on 16 vCPUs (AMD EPYC).", "r²SCAN relaxation in a fixed cell (16 atoms, 81 k-points, cell with vacuum, 5 steps): 34 s on 16 vCPUs (Intel Xeon).", "r²SCAN single point (16 atoms, 196 k-points, cell with vacuum): 40 s on 16 vCPUs (Intel Xeon).", "r²SCAN single point (4 atoms, 3,528 k-points): 51 s on 4 vCPUs (Intel Xeon).", "Together these used 2.3 vCPU-hours.", "These runs were for 3 cuts of its faces together."]}}